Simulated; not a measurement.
{"formula": "Zn2ScSbO6", "space_group": "R3", "property": "surface energy and band edges", "of": {"face": "(1 1 -2 0)", "terminations": ["O, with O at 0.24 Å and O at 0.33 Å beneath it as cut", "2 O, with O at 0.23 Å beneath it as cut"]}, "method": {"name": "r²SCAN on a slab, with HSE06 for the band edges that are marked so", "program": "dft", "known_error": "In our tests on ten faces, ionisation energies were on average 0.4 eV off in HSE06 and 0.8 in r²SCAN, and up to 1.1 and 1.7 too low (MgO), and seven faces' affinities 0.3 and 0.4 eV off on average, and up to 0.9 and 1.2; the surface energy is untested."}, "notes": ["The band edges are the crystal's own, and leave out the face's states in the gap, which either side may hold.", "The slab's two sides differ, so its energy and stress are their means, and any pair of numbers is in the order of the terminations.", "The slab is bare and stoichiometric. A learned potential (PET-OMat) chose its cut and starting positions, from which r²SCAN relaxed it, with its middle held. A reconstruction may have been missed.", "The values leave out spin–orbit coupling.", "The remaining notes are on the crystal's structure and ground state.", "The gap in r²SCAN is typically 20 to 30% too narrow, by our tests."], "structure": {"cell": {"a": 5.23, "c": 14.038}, "sites": [["Zn", "3a", 0, 0, 0], ["Zn", "3a", 0, 0, 0.4947], ["Sc", "3a", 0, 0, 0.2173], ["Sb", "3a", 0, 0, 0.7124], ["O", "9b", 0.0327, 0.3396, 0.7845], ["O", "9b", 0.0414, 0.6777, 0.2891]], "relaxed_in": "r²SCAN", "starting_structure": "a calculated one, made by putting other elements into a structure from the Materials Project or the Crystallography Open Database and relaxing it with the learned potential PET-OMat", "slab": {"atoms": 60, "thickness_A": 15.7, "surface_cell": {"a": 5.57, "b": 7.64, "gamma": 85.1}}}, "values": {"mean_surface_energy_J_per_m2": 1.5, "ionisation_energy_eV": [7.49, 7.46], "electron_affinity_eV": [4.15, 4.12], "ionisation_energy_hse06_eV": [8.32, 8.31], "electron_affinity_hse06_eV": [3.8, 3.79], "filled_surface_states_above_valence_top_eV": 0.48, "empty_surface_states_below_conduction_bottom_eV": 0.41, "mean_tensile_surface_stress_averaged_over_directions_N_per_m": 1.7, "outer_atoms_move_out_from_slab_middle_A": [{"O": -0.19}, {"O": {"least": -0.16, "greatest": 0.05}}]}, "ground_state": {"method": "r²SCAN", "program": "dft", "energy_above_hull_meV_per_atom": 8, "magnetic_order": "none"}, "notes_on_the_results": {"notes": ["Relaxing forms new Zn–O bonds of 2.01 Å in place of severed ones.", "The cut breaks 9.4 Zn–O (1.99 to 2.37 Å), 4.7 Sb–O (1.98 to 2.00 Å) and 4.7 Sc–O (2.07 to 2.16 Å) bonds per nm², for the two new faces together."]}, "run_times": {"this_property": ["The learned potential PET-OMat, first guess at the structure, which DFT may not use (10 atoms): 8 s on 4 vCPUs (AMD EPYC).", "The learned potential PET-OMat, screening and relaxations of candidate slabs, 6 runs (at most 128 atoms): from 63 s (1 face) to 7.4 min (14 faces) on 16 vCPUs, summing to 16 min.", "r²SCAN single point, 19 runs: from 7 s (10 atoms, 342 k-points) to 11 min (120 atoms, 48 k-points, cell with vacuum) on 16 vCPUs, summing to 36 min.", "r²SCAN single point, 4 runs: from 12 s (10 atoms, 96 k-points) to 34 s (40 atoms, 6 k-points, cell with vacuum) on 4 vCPUs (Intel Xeon), summing to 71 s.", "r²SCAN single point, 6 runs: from 8 s (10 atoms, 120 k-points) to 2.6 min (60 atoms, 8 k-points, cell with vacuum) on 4 vCPUs, summing to 6.4 min.", "r²SCAN relaxation in a fixed cell (40 atoms, 9 k-points, cell with vacuum, 6 steps): 1.7 min on 4 vCPUs (Intel Xeon Platinum 8488C).", "r²SCAN relaxation in a fixed cell (60 atoms, 8 k-points, cell with vacuum, 7 steps): 52 s on 16 vCPUs (AMD EPYC).", "r²SCAN relaxation in a fixed cell, 2 runs (cell with vacuum): 50 s (60 atoms, 9 k-points, 7 steps) and 98 s (90 atoms, 8 k-points, 8 steps) on 16 vCPUs (Intel Xeon).", "r²SCAN single point with band energies, 2 runs (cell with vacuum): 74 s (60 atoms, 12 k-points, bands at 29 k-points) and 2.4 min (90 atoms, 18 k-points, bands at 22 k-points) on 16 vCPUs (Intel Xeon).", "r²SCAN single point with band energies (10 atoms, 4×4×4 k-mesh, bands at 1 k-point): 4 s on 4 vCPUs (Intel Xeon).", "HSE06 single point with band energies (10 atoms, 4×4×4 k-mesh, bands at 1 k-point): 12 s on 16 vCPUs (AMD EPYC).", "HSE06 single point, 2 runs (cell with vacuum): 33 s (40 atoms, 6 k-points) and 2.9 min (60 atoms, 8 k-points) on 16 vCPUs.", "Together these used 17 vCPU-hours.", "These runs were for 6 cuts of its faces together."]}}